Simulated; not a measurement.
{"stack_from_the_bottom_up": "Mo(110) | about 7 Å of melt-quenched MoO2 | Cu(111)", "subject": "The electrical resistance and the adhesion of a thin melt-quenched film between two conductors, as at the floor of a via in a chip's wiring.", "series": ["Mo(110) | about 7 Å of melt-quenched MoO2 | another conductor (what changes is that conductor, and with it the match of the lattices)"], "method": {"structure": "Plane-wave PAW r²SCAN in our DFT code, at 0 K, with a smooth cutoff centred on 540 eV and no spin–orbit coupling. The slab has 167 atoms and 77 Å², with vacuum beyond it and a dipole correction. Its crystals share one plane lattice, at which each bulk was relaxed along the normal. Each lead's outer planes keep that bulk's spacing, and the upper ones move as one block. The rest was relaxed with 12 k-points in the plane and 0.2 eV of Gaussian smearing, with spin. The samples were first relaxed without spin.", "search": "The film's atoms were placed at random and heated to 3750 K between frozen leads, at a chosen density, on the learned potential PET-MAD-XS. It was cooled at once or within up to 7 ps (with every mass set to 40 u), and then briefly warmed to 700 K with the leads and its thickness free. Of 45 such quenches, PET-MAD picked the lowest that kept both leads whole and were nowhere much ordered, or else the least ordered. r²SCAN relaxed 3, which can order one further, and its lowest is given. So they're small samples of a very fast quench, chosen against order, and neither the film's lowest form nor a deposited film.", "resistance": "Landauer transmission at zero bias between two semi-infinite perfect crystals, from plane-wave PAW DFT in our DFT code, in r²SCAN, PBEsol and LDA, all on one structure. The junction's potential comes from a slab of 292 atoms, with about 15 Å or more of each crystal, k-points that span 38 Å or more, a Gaussian smearing of 0.1 eV and no search for lower electronic states. Each crystal's potential comes from a bulk run of its own. The plane waves fade out smoothly around 540 eV in r²SCAN, 510 eV in PBEsol and 540 eV in LDA. The conductance per area, G, is averaged over the electrons' energies at 300 K, with the atoms at rest, and is summed over 58 inequivalent k-points in r²SCAN, on a fixed mesh of 14×8. With G₁ and G₂ the perfect crystals' ballistic conductances, the specific resistance is 1/G − (1/G₁ + 1/G₂)/2, a formula that takes the arriving electrons' directions to be randomised. G is both spins' sum, as if they mixed freely in the crystals. 1 fΩ m² is 10⁻¹⁵ Ω m².", "adhesion": "The stack is parted at the weakest rigid cut that was found, which may run through the film, along one of its faces or just inside a lead. The rigid work of separation leaves each half's atoms as they were. The potentials ranked 91 partings, and r²SCAN their best. The relaxed work is the same cut's, and is lowered by any energy that the quenched film frees by rearranging, so that cut or another may relax to much less. The whole film is also parted rigidly from each lead, which strips off any of its light atoms that have bonded to that lead, and can leave one with no neighbour. Each half keeps the stack's plane lattice, and for the relaxed work was shaken and relaxed by r²SCAN, with no search for reconstructions. The energies are single points with 22 k-points and 0.15 eV of smearing, extrapolated to none, each with a search for lower electronic states, which tries other magnetic orders in r²SCAN only. PBEsol and RPBE use r²SCAN's structures, scaled evenly to their own mean volume of the two leads."}, "checks_and_errors": {"resistance": "This method missed its lab check. On sharp joins of 27 pairs of elemental metals, the main method differed from the resistances measured in cold, mostly sputtered multilayers by a factor of 1.8 on average, with 16 too high, and several off by over threefold. A magnet counted by a quarter of the sum of its two spins' resistances. Without the 4 pairs that mix most in those samples the mean factor was 1.6. Where two pairs' measurements differ by over 75%, it ordered them rightly 83% of the time. Through a layer of h-BN it was many orders of magnitude under the one measurement, whose transferred sheet may not have been in clean contact. We found no usable measurement for a conducting liner, a residue or a compound's join. As a second code, SIESTA with TBtrans repeated 88 of our smaller junctions in PBEsol, on the same structures and by the same formula. Of those, 53 had a liner or residue, and 81 were drawn at random. It gave no result on 2 more. It hadn't finished 2 more. Our DFT code's whole resistance differed from SIESTA's by a median 1.9%, and by at most 17%.", "adhesion": "Works of adhesion missed our lab check, on 12 similar pairs, nearly all with Cu. Clean cells at 0 K differed from the measurements, most of which were made hot, by 99% of their size on average (10 too high).", "our_tests_of_these_stacks": "In 12 stacks without a quenched film, longer leads with refined k-points moved the resistance by under 4%, but by 9% through graphene, and in eight denser k-points moved the work by under 1%. The other samples show how much the arrangement matters. No wider repeat or slower quench was tried.", "limits": "Each sample is one small periodic patch, whose atoms are at rest. Semilocal functionals can make an oxide or a nitride conduct too well."}, "layers_in_r²SCAN": {"lower Mo": {"crystal": "bcc", "surface_cells": 11, "principal_strains_in_the_plane_percent": [1.7, -1.5], "strain_along_the_normal_percent": 0.0}, "MoO2": {"atoms": {"Mo": 14, "O": 28}, "atoms_per_nm2": 54.3, "range_of_their_heights_A": 5.61}, "upper Cu": {"crystal": "fcc", "surface_cells": 14, "principal_strains_in_the_plane_percent": [1.5, -1.7], "strain_along_the_normal_percent": 0.0, "least_angle_between_its_closest_rows_and_those_of_the_crystal_below_deg": 4}}, "resistance": {"by_method": {"r²SCAN": {"specific_resistance_fOhm_m2": 7.78, "conductance_per_fOhm_m2": 0.1154, "perfect_crystal's_ballistic_conductance_per_fOhm_m2": {"lower Mo": 1.15, "upper Cu": 1.12}, "percent_of_channels_reflected": {"lower Mo": 90.0, "upper Cu": 89.7}, "percent_that_must_reflect_for_want_of_a_channel_at_the_same_wavevector_of_this_cell": {"lower Mo": 8.0, "upper Cu": 5.0}, "specific_resistance_by_spin_fOhm_m2": {"up": 12.3, "down": 20.9}, "change_in_the_resistance_on_every_other_k_point_percent": -1.2}, "PBEsol": {"specific_resistance_fOhm_m2": 4.99, "conductance_per_fOhm_m2": 0.1707, "perfect_crystal's_ballistic_conductance_per_fOhm_m2": {"lower Mo": 1.2, "upper Cu": 1.11}, "percent_of_channels_reflected": {"lower Mo": 85.7, "upper Cu": 84.7}, "percent_that_must_reflect_for_want_of_a_channel_at_the_same_wavevector_of_this_cell": {"lower Mo": 10.0, "upper Cu": 3.0}, "specific_resistance_by_spin_fOhm_m2": {"up": 9.65, "down": 10.3}, "change_in_the_resistance_on_every_other_k_point_percent": -1.6}, "LDA": {"specific_resistance_fOhm_m2": 4.63, "conductance_per_fOhm_m2": 0.1821, "perfect_crystal's_ballistic_conductance_per_fOhm_m2": {"lower Mo": 1.21, "upper Cu": 1.12}, "percent_of_channels_reflected": {"lower Mo": 85.0, "upper Cu": 83.7}, "percent_that_must_reflect_for_want_of_a_channel_at_the_same_wavevector_of_this_cell": {"lower Mo": 11.0, "upper Cu": 3.0}, "specific_resistance_by_spin_fOhm_m2": {"up": 8.87, "down": 9.69}, "change_in_the_resistance_on_every_other_k_point_percent": -1.0}}, "range_across_methods_as_percent_of_their_mean": 54.3, "what_it_adds_to_a_via_of_10_by_10_nm_in_r²SCAN_ohm": 77.8, "spin": "r²SCAN's resistance is with spin, and with moments of up to 1.5 μB at or near the film. Without spin the same structure has 5.11 fΩ m² (34% less). PBEsol and LDA kept moments too, so the value without spin needn't be the truer one.", "r²SCAN_without_spin": {"specific_resistance_fOhm_m2": 5.11, "conductance_per_fOhm_m2": 0.167, "perfect_crystal's_ballistic_conductance_per_fOhm_m2": {"lower Mo": 1.15, "upper Cu": 1.12}, "percent_of_channels_reflected": {"lower Mo": 85.5, "upper Cu": 85.0}, "percent_that_must_reflect_for_want_of_a_channel_at_the_same_wavevector_of_this_cell": {"lower Mo": 8.0, "upper Cu": 5.0}, "change_in_the_resistance_on_every_other_k_point_percent": -1.3}}, "adhesion": {"the weakest cut": {"rigid_work_of_separation_J_m2": {"r²SCAN": 1.54, "PBEsol": 1.67, "RPBE": 0.95}, "relaxed_work_of_separation_J_m2": {"r²SCAN": 1.2, "PBEsol": 1.39, "RPBE": 0.62}, "where": "The cut parts the whole film cleanly from the upper lead.", "work_functions_of_the_relaxed_faces_in_r²SCAN_eV": {"lower half": 4.41, "upper half": 4.85}}, "lower Mo | MoO2": {"rigid_work_of_parting_the_whole_film_from_that_lead_J_m2": {"r²SCAN": 9.37, "PBEsol": 9.55, "RPBE": 8.04}}, "MoO2 | upper Cu": {"rigid_work_of_parting_the_whole_film_from_that_lead_J_m2": {"r²SCAN": 1.54, "PBEsol": 1.67, "RPBE": 0.95}}}, "other_samples": [{"r²SCAN_energy_over_the_given_form_J_m2": 0.168, "r²SCAN_specific_resistance_fOhm_m2": 6.68, "r²SCAN_rigid_work_of_separation_J_m2": 1.71, "r²SCAN_relaxed_work_of_separation_J_m2": 1.09, "notes": ["The cut leaves 27 O + 14 Mo of the film below it and 1 O above.", "As the halves relaxed, 7 of the film's 42 atoms moved by over 0.5 Å, and the furthest went 1.1 Å."]}, {"r²SCAN_energy_over_the_given_form_J_m2": 0.218, "r²SCAN_specific_resistance_fOhm_m2": 8.78, "r²SCAN_rigid_work_of_separation_J_m2": 1.18, "r²SCAN_relaxed_work_of_separation_J_m2": 0.77, "notes": ["The cut parts the whole film cleanly from the upper lead.", "As the halves relaxed, none of the film's 42 atoms moved by over 0.5 Å, and the furthest went 0.3 Å."]}], "bonds_and_charges_in_r²SCAN": {"MoO2": {"its_atoms": {"O": {"atoms": 28, "mean_bader_charge_e": -1.12, "mean_hirshfeld_moment_muB": 0.01}, "Mo": {"atoms": 14, "mean_bader_charge_e": 1.67, "mean_hirshfeld_moment_muB": 0.25}}, "their_neighbours": {"O-O": {"shortest_A": 2.4}, "O-Cu": {"shortest_A": 2.06, "within_2.38_A": {"for_each_atom": 0.1, "mean_A": 2.17}}, "O-Mo": {"shortest_A": 1.79, "within_2.53_A": {"for_each_atom": 3.1, "mean_A": 2.06}}, "Mo-O": {"shortest_A": 1.79, "within_2.53_A": {"for_each_atom": 4.4, "mean_A": 2.04}}, "Mo-Cu": {"shortest_A": 2.58, "within_3.32_A": {"for_each_atom": 0.9, "mean_A": 2.79}}, "Mo-Mo": {"shortest_A": 2.27, "within_3.48_A": {"for_each_atom": 4.4, "mean_A": 2.98}}}, "the_leads'_atoms_that_it_touches_beyond_that_range": {"Mo": {"atoms": 11, "mean_bader_charge_e": 0.64, "mean_hirshfeld_moment_muB": 0.0}, "Cu": {"atoms": 11, "mean_bader_charge_e": 0.01, "mean_hirshfeld_moment_muB": 0.01}}}, "the leads' deeper relaxed planes": {"lower Mo": {"Mo": {"atoms": 22, "mean_bader_charge_e": 0.02, "mean_hirshfeld_moment_muB": 0.0}}, "upper Cu": {"Cu": {"atoms": 28, "mean_bader_charge_e": 0.01, "mean_hirshfeld_moment_muB": 0.0}}}, "net_bader_charge_e_per_nm2": {"lower Mo": 9.5, "MoO2": -10.1, "upper Cu": 0.6}}, "notes": ["With only 14 heavy atoms, the film is too small to be called ordered or disordered.", "Of its 28 O atoms, the lower lead bonds to 9 and the upper to 4. So its formula is only what was put in, and its own metal has less O to itself than in bulk MoO2.", "As the halves relaxed, none of the film's 42 atoms moved by over 0.5 Å, and the furthest went 0.4 Å.", "In LDA: some or all of the moments that the run started with faded.", "The largest moment between the leads is 1.5 μB in r²SCAN, 0.9 μB in PBEsol and 0.4 μB in LDA.", "r²SCAN found moments of up to 1.5 μB in the stack, 1.9 μB in the lower half and 2.0 μB in the rigid lower half, counting the slab's far faces.", "PBEsol found moments of up to 0.8 μB in the stack, 1.5 μB in the lower half and 1.6 μB in the rigid lower half, counting the slab's far faces.", "RPBE found moments of up to 1.3 μB in the stack, 1.7 μB in the lower half and 1.9 μB in the rigid lower half, counting the slab's far faces."], "structure": {"about": "The relaxed slab. Its first 22 atoms and its next 28 are perfect crystal, which the lower and the upper lead continue.", "cell_A": [[6.7784, 0.0, 0.0], [-0.1807, 11.4158, 0.0], [0.0, 0.0, 40.0]], "atoms_A": [["Mo", 1.15, 5.189, 8.729], ["Mo", 3.632, 4.151, 8.729], ["Mo", 6.113, 3.113, 8.729], ["Mo", 1.816, 2.076, 8.729], ["Mo", 4.297, 1.038, 8.729], ["Mo", 0.0, 0.0, 8.729], ["Mo", 2.301, 10.378, 8.729], ["Mo", 4.782, 9.34, 8.729], ["Mo", 0.485, 8.302, 8.729], ["Mo", 2.966, 7.265, 8.729], ["Mo", 5.447, 6.227, 8.729], ["Mo", 1.483, 3.632, 6.5], ["Mo", 3.964, 2.595, 6.5], ["Mo", 6.446, 1.557, 6.5], ["Mo", 2.149, 0.519, 6.5], ["Mo", 4.449, 10.897, 6.5], ["Mo", 0.152, 9.859, 6.5], ["Mo", 2.633, 8.821, 6.5], ["Mo", 5.115, 7.784, 6.5], ["Mo", 0.818, 6.746, 6.5], ["Mo", 3.299, 5.708, 6.5], ["Mo", 5.78, 4.67, 6.5], ["Cu", 1.118, 4.04, 30.318], ["Cu", 5.462, 4.856, 30.318], ["Cu", 3.029, 5.671, 30.318], ["Cu", 0.595, 6.487, 30.318], ["Cu", 4.939, 7.302, 30.318], ["Cu", 2.506, 8.118, 30.318], ["Cu", 0.072, 8.933, 30.318], ["Cu", 4.417, 9.748, 30.318], ["Cu", 1.983, 10.564, 30.318], ["Cu", 6.327, 11.379, 30.318], ["Cu", 4.074, 0.779, 30.318], ["Cu", 1.641, 1.594, 30.318], ["Cu", 5.985, 2.41, 30.318], ["Cu", 3.551, 3.225, 30.318], ["Cu", 2.549, 4.275, 32.383], ["Cu", 0.115, 5.091, 32.383], ["Cu", 4.459, 5.906, 32.383], ["Cu", 2.026, 6.721, 32.383], ["Cu", 6.37, 7.537, 32.383], ["Cu", 3.937, 8.352, 32.383], ["Cu", 1.503, 9.168, 32.383], ["Cu", 5.847, 9.983, 32.383], ["Cu", 3.414, 10.799, 32.383], ["Cu", 1.161, 0.198, 32.383], ["Cu", 5.505, 1.014, 32.383], ["Cu", 3.071, 1.829, 32.383], ["Cu", 0.638, 2.644, 32.383], ["Cu", 4.982, 3.46, 32.383], ["Mo", 0.294, 9.817, 15.318], ["Mo", 2.742, 8.939, 15.367], ["Mo", 5.186, 7.882, 15.314], ["Mo", 0.901, 6.804, 15.476], ["Mo", 3.308, 5.69, 15.85], ["Mo", 5.925, 4.755, 15.678], ["Mo", 1.503, 3.56, 15.468], ["Mo", 4.1, 2.591, 15.472], ["Mo", 6.524, 1.547, 15.24], ["Mo", 2.322, 0.505, 15.421], ["Mo", 4.523, 10.911, 15.328], ["Mo", 0.53, 8.293, 13.152], ["Mo", 2.991, 7.239, 13.223], ["Mo", 5.462, 6.2, 13.257], ["Mo", 1.181, 5.182, 13.274], ["Mo", 3.666, 4.172, 13.3], ["Mo", 6.104, 3.141, 13.209], ["Mo", 1.858, 2.099, 13.194], ["Mo", 4.294, 1.064, 13.149], ["Mo", 0.039, 0.029, 13.172], ["Mo", 2.327, 10.398, 13.133], ["Mo", 4.809, 9.324, 13.133], ["Mo", 0.815, 6.723, 10.974], ["Mo", 3.3, 5.697, 10.981], ["Mo", 5.774, 4.678, 10.983], ["Mo", 1.485, 3.644, 10.987], ["Mo", 3.962, 2.61, 10.959], ["Mo", 6.45, 1.573, 10.947], ["Mo", 2.145, 0.524, 10.942], ["Mo", 4.459, 10.905, 10.931], ["Mo", 0.156, 9.844, 10.923], ["Mo", 2.638, 8.805, 10.935], ["Mo", 5.113, 7.771, 10.955], ["Cu", 3.548, 3.335, 24.095], ["Cu", 1.189, 4.174, 24.133], ["Cu", 5.442, 4.987, 23.932], ["Cu", 3.033, 5.811, 24.138], ["Cu", 0.635, 6.602, 24.167], ["Cu", 5.007, 7.47, 24.025], ["Cu", 2.569, 8.163, 24.29], ["Cu", 0.19, 9.07, 24.253], ["Cu", 4.451, 9.859, 24.211], ["Cu", 2.114, 10.606, 24.156], ["Cu", 6.535, 0.069, 24.173], ["Cu", 4.125, 0.927, 24.276], ["Cu", 1.727, 1.643, 24.163], ["Cu", 6.091, 2.527, 23.967], ["Cu", 5.037, 3.555, 26.07], ["Cu", 2.589, 4.388, 26.187], ["Cu", 0.115, 5.183, 26.126], ["Cu", 4.52, 6.003, 26.124], ["Cu", 2.056, 6.807, 26.261], ["Cu", 6.411, 7.646, 26.179], ["Cu", 4.019, 8.44, 26.243], ["Cu", 1.583, 9.266, 26.294], ["Cu", 5.897, 10.102, 26.249], ["Cu", 3.477, 10.907, 26.269], ["Cu", 1.226, 0.286, 26.199], ["Cu", 5.591, 1.139, 26.203], ["Cu", 3.106, 1.962, 26.225], ["Cu", 0.68, 2.748, 26.135], ["Cu", 6.454, 3.797, 28.218], ["Cu", 4.038, 4.608, 28.219], ["Cu", 1.575, 5.419, 28.255], ["Cu", 5.941, 6.241, 28.239], ["Cu", 3.518, 7.046, 28.262], ["Cu", 1.063, 7.873, 28.285], ["Cu", 5.434, 8.692, 28.275], ["Cu", 3.007, 9.502, 28.299], ["Cu", 0.559, 10.336, 28.286], ["Cu", 4.908, 11.158, 28.285], ["Cu", 2.645, 0.552, 28.273], ["Cu", 0.22, 1.367, 28.257], ["Cu", 4.558, 2.181, 28.243], ["Cu", 2.107, 2.995, 28.258], ["O", 0.004, 2.679, 21.954], ["Mo", 4.975, 1.541, 18.509], ["O", 5.689, 5.541, 19.467], ["O", 2.794, 9.163, 18.959], ["Mo", 3.387, 8.822, 21.938], ["O", 5.453, 8.1, 21.839], ["O", 2.462, 7.426, 16.721], ["O", 0.99, 7.01, 19.003], ["Mo", 4.551, 4.634, 18.197], ["Mo", 0.702, 10.551, 22.002], ["O", 4.974, 4.85, 21.936], ["O", 5.165, 3.121, 19.6], ["O", 2.79, 3.341, 21.347], ["O", 6.099, 11.203, 16.504], ["O", 3.243, 7.14, 20.79], ["O", 5.072, 8.024, 19.029], ["Mo", 6.473, 8.512, 20.404], ["Mo", 3.095, 5.35, 21.588], ["O", 2.898, 3.893, 16.937], ["O", 1.738, 10.309, 16.601], ["O", 1.045, 5.328, 21.462], ["O", 1.131, 1.755, 16.667], ["O", 6.369, 10.247, 19.255], ["Mo", 4.348, 9.917, 19.689], ["Mo", 3.044, 7.233, 18.74], ["Mo", 1.43, 2.431, 20.63], ["O", 4.287, 9.299, 16.551], ["O", 3.062, 5.24, 19.342], ["O", -0.098, 8.195, 16.649], ["Mo", 3.759, 11.236, 21.866], ["Mo", 6.082, 6.62, 17.804], ["O", 3.912, 0.893, 16.809], ["O", 5.765, 11.266, 22.111], ["O", 2.003, 0.617, 21.599], ["O", 5.355, 3.165, 17.063], ["Mo", 6.494, 4.271, 20.79], ["Mo", 0.179, 0.467, 18.228], ["Mo", 1.497, 5.261, 17.915], ["O", 1.595, 1.224, 19.211], ["O", 1.364, 8.841, 21.457], ["O", 4.282, 0.473, 19.963], ["O", 0.942, 3.802, 19.247]]}, "run_times": ["r²SCAN relaxation of a bulk crystal, in our DFT code, 2 runs (1 atoms): 4 to 5 s each on 8 vCPUs (AMD EPYC).", "r²SCAN relaxation of the bulk crystals on their common plane lattice, in our DFT code (1 atoms): 91 s on 8 vCPUs (AMD EPYC).", "melting and quenching of the film with the learned potentials PET-MAD-XS and PET-MAD (167 atoms): 1,507 s on 16 vCPUs (AMD EPYC).", "r²SCAN relaxation of the stack, in our DFT code, 5 runs (167 atoms): 86 to 260 s each on one H200.", "r²SCAN relaxation of the stack, in our DFT code (167 atoms): 109 s on one H100.", "r²SCAN single point, in our DFT code, 23 runs (55 to 167 atoms): 34 to 412 s each on one H200.", "search for the weakest rigid cut with the learned potentials PET-MAD-XS and PET-MAD, 3 runs (167 atoms): 118 to 158 s each on 16 vCPUs (AMD EPYC, Intel Xeon).", "r²SCAN relaxation of one of the parted halves, in our DFT code, 9 runs (70 to 97 atoms): 13 to 47 s each on one H200.", "PBEsol relaxation of a bulk crystal, in our DFT code, 2 runs (1 atoms): 4 to 7 s each on 8 vCPUs (AMD EPYC).", "PBEsol single point, in our DFT code, 7 runs (55 to 167 atoms): 19 to 63 s each on one H200.", "RPBE relaxation of a bulk crystal, in our DFT code, 2 runs (1 atoms): 5 to 6 s each on 8 vCPUs (AMD EPYC).", "RPBE single point, in our DFT code, 7 runs (55 to 167 atoms): 20 to 78 s each on one H200.", "r²SCAN transmission in our DFT code, 3 runs (292 atoms): 373 to 430 s each on one H200.", "PBEsol transmission in our DFT code (292 atoms): 287 s on one H200.", "LDA transmission in our DFT code (292 atoms): 323 s on one H200.", "r²SCAN transmission in our DFT code (292 atoms): 168 s on one H100."]}